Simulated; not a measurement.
{"formula": "InSe", "space_group": "P6_3/mmc", "property": "orbital make-up of the electronic states", "method": {"name": "r²SCAN+rVV10, with Löwdin's projections of the states", "program": "our DFT code", "known_error": "In our tests on 61 crystals, our DFT code and VASP agreed within 0.05 eV on a centre and 1 point on a share nine times in ten, but another choice of orbitals often changes a share by 10 to 60% of itself, and typically moves a centre by 0.1 eV, or by 0.3 for an early metal's d and 0.7 for a metal's p."}, "notes": ["Our DFT code projects the states on free atoms' orbitals, made orthogonal by Löwdin's method, and our own script averages over energy, so counts and shares are approximate.", "A shell's centre is the mean energy of the middle 80% of its filled states, over all its element's atoms, and its marks are the means around their 10% and 90% points. Its count includes its share of the bonds, so a formally empty shell has one too.", "Energies are from the valence-band top, and states are counted down to −17 eV. A shell may have gaps between its marks, so its centre is a mean and needn't be a level. Weight in a distant band can pull a mark far out, and the centre too.", "The shares of the highest filled and the lowest empty state are means over any states that are degenerate with them. Those within 0.3 eV can differ, since a flatter band nearby can outweigh that state.", "The rest of the states lies in shells that aren't named, such as most elements' outer s, or in no orbital, as between the atoms.", "These states are calculated without spin–orbit coupling, which would split In 5p and Se 4p."], "caution": "Some of these results are doubtful; see the notes after them.", "values": {"filled_shells": {"In 5s": {"electrons_per_atom": 1.1, "centre_eV": -5.64, "lower_mark_eV": -9.9, "upper_mark_eV": -2.5}, "In 5p": {"electrons_per_atom": 1.7, "centre_eV": null, "lower_mark_eV": null, "upper_mark_eV": -1.4}, "Se 4p": {"electrons_per_atom": 4.5, "centre_eV": -2.8, "lower_mark_eV": -5.6, "upper_mark_eV": -1.3}}, "shares_within_0.3_eV_of_the_valence_band_top_percent": {"Se 4p": 73, "In 5p": 18, "In 5s": 6, "the rest": 4}, "shares_within_0.3_eV_of_the_conduction_band_bottom_percent": {"In 5s": 40, "Se 4p": 27, "In 5p": 14, "the rest": 19}, "shares_of_the_highest_filled_state_percent": {"Se 4p": 74, "In 5p": 20, "In 5s": 3, "the rest": 3}, "shares_of_the_lowest_empty_state_percent": {"In 5s": 43, "Se 4p": 21, "In 5p": 15, "the rest": 21}}, "structure": {"cell": {"a": 4.017, "c": 16.929}, "sites": [["In", "4f", "1/3", "2/3", 0.1677], ["Se", "4f", "1/3", "2/3", 0.5928]], "relaxed_in": "r²SCAN+rVV10", "starting_structure": "a calculated one from the Materials Project"}, "ground_state": {"method": "r²SCAN+rVV10", "program": "our DFT code", "energy_above_hull_meV_per_atom": 0, "magnetic_order": "none"}, "notes_on_the_results": {"notes": ["Part of In 5p lies far down, among the s bands, which pull its lower mark down to −12.9 eV, and can pull its centre too, which comes out at −4.31 eV, so neither is given as a value.", "At the conduction-band bottom the band is so light that few k-points lie near it, so the shares within 0.3 eV of it may be off by 10 points.", "The remaining notes are on the crystal's structure and ground state.", "At its size, the gap in r²SCAN+rVV10 is typically 20 to 40% too narrow, by our tests, and can be under half the real one."]}, "run_times": {"this_property": ["Our DFT code, r²SCAN+rVV10 single point with density of states (8 atoms, 243 k-points, 1,024-point k-mesh for the density of states): 15 s on 16 vCPUs (Intel Xeon)."]}}